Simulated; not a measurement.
{"material": "amorphous SiO₂/largely crystalline HfO₂ with an oxide layer of 75% Ga and 25% W", "family": "dipole layers between amorphous silica and largely crystalline hafnia", "design": {"dopant": "W", "codopant": "Ga", "share": 75}, "added_cations_1e14_per_cm2": {"Ga": 5.44, "W": 1.81}, "method": "Learned potentials made this structure. NEP89 quenched the two films, and PET-MAD relaxed them, and then, with every mass set to 25 u, melted the middle of the stack at 5000 K, held it at 3200 K for 4.5 ps, cooled it to 1400 K in 9 ps and then to 100 K, and relaxed it. r²SCAN at 500 eV (PAW, Γ point, dipole correction) then relaxed it for up to 12 steps, towards 0.12 eV/Å. Atoms tagged 0 stayed where the potentials put them, and those tagged 2 moved as one body. The undoped stacks' and crystalline oxides' values were calculated beforehand in the DFT code, with the same PAW files. A threshold shift is the vacuum step of a blank, which is the same stack with a layer of HfO₂, less this stack's.", "check_against_measurements": "This method missed its check: for six elements, differences between mean shifts were 0.32 V off, where 0.25 was allowed and predicting no change gives 0.44. That supports a large change's direction, and not its size. The other quantities are unchecked. No measured shift was compared for Ga. No measured shift was compared for W.", "limits": "There is no silicon channel, gate metal or fixed charge, and the layer was put at the interface by hand. The potentials have no explicit long-range electrostatics. PET-MAD's energies favour large dipoles more than r²SCAN's do, so it probably exaggerates differences between layers. The slab's free faces can set its gap. The melt's height is fixed by an assumed volume for each oxide, which the added thickness mostly repeats.", "note": "This is one small glass. Its step scatters from glass to glass by 0.6 to 1.2 V, depending on the layer, so only the mean of many is a prediction. A state's shares are as the DFT code divides it among the atoms, and another division would give other shares.", "zero_of_the_shifts": "The blank only adds HfO₂ to HfO₂, which should shift nothing, yet its vacuum step lies 0.26 ± 0.05 V from that of the stack with no layer, for an unknown cause. So the zero of these shifts is unsure by about that much, and those from the blank were mostly more negative than the measured ones.", "threshold_shift_of_all_cells_V": {"mean": 0.185, "standard_error": 0.071, "cells": 127, "mean_from_the_stack_with_no_layer": 0.453}, "r2SCAN": {"vacuum_step_hafnia_less_silica_eV": -1.223, "slab_gap_eV": 2.873, "highest_filled_state_shares": {"O": 0.94, "Si": 0.0, "Hf": 0.06, "W": 0.0, "Ga": 0.0}, "lowest_empty_state_shares": {"O": 0.39, "Si": 0.0, "Hf": 0.04, "W": 0.54, "Ga": 0.02}, "threshold_shift_V": -0.404, "largest_force_left_eV_per_angstrom": 0.091, "dopants": {"Ga": {"effective_coordination_number": 4.04, "oxygen_bond_angstrom": 1.868, "share_of_its_oxygens_on_Si": 0.25, "share_of_its_oxygens_on_Hf": 0.67}, "W": {"effective_coordination_number": 5.15, "oxygen_bond_angstrom": 1.885, "share_of_its_oxygens_on_Si": 0.18, "share_of_its_oxygens_on_Hf": 0.55}}, "Si_O_Si_bridges": 44, "oxygens_on_one_Si": 8, "O_O_bonds": 0}, "structure_from_the_learned_potentials": {"cell_angstrom": [10.5, 10.5, 29.0], "elements": "O O O Si O Si Si Si O O O O O O Si O Si Si O O O O O O Si O Si O O Si Si Si O Si O O O Si Si O O O O O O O O Si O O O Si O Si O O O O O O Si O Si O Si O Si O Si O Si O O O O O O O Hf O O O O O O Hf Hf Hf O Hf O Hf O O Hf O O O O O O O O O O Hf O O Hf O O O O Hf O Hf Hf O O O O Hf O Hf O O Hf O O O Hf Hf O O Hf Hf Hf Hf O Hf Hf O O Hf O O O W O Ga O O O Ga Ga O W O O O Ga O O O Ga Ga O", "tags": "10100011111111100111100011000101010111110011101110101110000000100111000011211211212212221111122212121121122211221111222221211221111121222221222111111111111111111111111", "positions_angstrom": [[5.8, 10.185, 12.326], [4.009, 0.845, 5.656], [1.325, 10.479, 11.717], [4.506, 9.771, 5.771], [3.148, 3.468, 6.123], [2.521, 4.906, 6.72], [3.242, 4.666, 9.626], [9.171, 2.971, 9.166], [4.739, 1.881, 15.48], [9.713, 5.224, 10.957], [10.29, 3.433, 15.042], [9.801, 9.354, 12.737], [1.767, 5.115, 10.148], [7.89, 7.96, 12.26], [3.858, 2.16, 14.12], [4.399, 2.02, 8.016], [7.486, 9.611, 5.962], [4.075, 1.73, 9.591], [3.727, 0.957, 13.065], [3.018, 0.487, 9.746], [7.944, 10.467, 11.07], [7.993, 0.663, 5.821], [10.472, 0.589, 6.205], [8.596, 8.468, 5.548], [6.334, 0.188, 10.885], [7.224, 5.746, 9.817], [9.773, 7.464, 6.104], [3.448, 8.718, 5.06], [9.188, 4.302, 8.233], [2.275, 9.797, 10.602], [3.411, 1.947, 6.718], [6.777, 6.845, 12.534], [0.634, 7.739, 5.214], [0.512, 10.342, 13.143], [2.069, 1.305, 7.376], [3.52, 9.206, 11.444], [5.67, 7.18, 11.41], [8.766, 9.102, 11.54], [0.558, 4.276, 10.854], [8.063, 3.322, 10.335], [2.666, 6.396, 6.012], [0.243, 10.16, 8.601], [9.419, 8.484, 10.172], [3.341, 3.099, 10.045], [10.331, 1.271, 13.424], [9.349, 5.873, 6.031], [5.857, 9.714, 9.716], [4.243, 9.969, 12.655], [1.548, 8.528, 9.823], [8.902, 1.745, 8.099], [5.476, 1.53, 10.455], [9.834, 4.478, 6.744], [4.577, 5.355, 10.182], [8.112, 4.892, 10.874], [0.11, 2.962, 9.944], [1.863, 9.152, 6.9], [10.144, 7.732, 7.68], [6.03, 9.548, 5.189], [9.42, 3.087, 5.939], [0.948, 4.583, 6.893], [9.185, 1.55, 6.499], [3.348, 5.159, 8.077], [5.752, 6.432, 9.973], [7.209, 9.273, 7.525], [2.166, 7.961, 5.785], [4.333, 3.584, 13.538], [0.072, 8.611, 9.046], [7.435, 5.339, 12.318], [1.078, 0.036, 7.261], [4.611, 9.432, 7.368], [5.838, 8.989, 8.323], [5.655, 7.423, 8.711], [0.432, 4.576, 20.27], [5.828, 7.224, 16.575], [1.706, 4.283, 23.888], [6.169, 4.533, 15.645], [0.697, 9.496, 17.904], [4.145, 0.774, 23.938], [9.782, 0.431, 18.534], [6.109, 9.426, 15.3], [1.741, 2.536, 21.931], [6.15, 5.394, 18.182], [1.705, 0.783, 23.884], [6.958, 7.778, 23.889], [0.515, 0.521, 20.147], [5.583, 4.277, 22.415], [0.334, 4.28, 22.413], [8.251, 6.026, 23.513], [8.715, 4.329, 16.734], [7.17, 2.471, 19.754], [4.054, 8.941, 13.864], [1.882, 5.907, 19.871], [8.416, 7.801, 16.483], [4.148, 4.276, 23.939], [5.582, 0.775, 22.416], [9.395, 0.779, 23.94], [8.634, 6.25, 18.523], [1.743, 9.528, 21.93], [6.093, 2.574, 17.988], [9.398, 4.278, 23.938], [2.311, 2.401, 14.688], [0.729, 6.034, 18.053], [9.714, 2.531, 22.123], [1.375, 9.849, 14.41], [8.803, 9.064, 18.892], [8.249, 9.526, 23.514], [9.719, 9.531, 22.125], [4.466, 2.526, 22.125], [7.033, 9.594, 19.809], [6.124, 9.852, 17.983], [6.993, 6.028, 21.929], [9.717, 6.028, 22.119], [3.319, 9.77, 19.41], [4.36, 4.263, 18.646], [0.852, 7.807, 20.117], [2.227, 2.397, 16.794], [8.248, 2.528, 23.515], [4.467, 9.525, 22.122], [6.994, 9.522, 21.932], [6.957, 4.28, 23.885], [1.707, 7.777, 23.882], [7.37, 5.93, 16.697], [1.744, 6.025, 21.926], [10.068, 7.763, 17.795], [8.306, 4.142, 19.969], [4.468, 6.026, 22.122], [0.332, 0.782, 22.415], [5.69, 0.791, 20.164], [3.172, 4.446, 20.116], [5.785, 4.185, 20.272], [2.498, 6.452, 16.635], [4.359, 0.459, 18.373], [9.399, 7.776, 23.935], [8.253, 0.788, 19.928], [0.334, 7.777, 22.41], [5.586, 7.775, 22.415], [2.998, 6.025, 23.511], [2.997, 2.527, 23.514], [4.147, 7.775, 23.939], [9.861, 4.41, 18.607], [2.999, 9.524, 23.513], [6.991, 2.526, 21.932], [6.954, 0.777, 23.885], [7.096, 5.837, 19.884], [3.349, 4.332, 16.547], [7.799, 2.206, 15.332], [2.858, 0.406, 16.882], [4.944, 8.021, 15.202], [0.316, 1.329, 16.603], [6.227, 2.728, 16.147], [0.864, 3.488, 17.667], [3.546, 2.359, 18.373], [8.616, 0.31, 16.786], [1.625, 9.538, 19.977], [1.764, 9.52, 16.169], [0.951, 7.696, 16.22], [9.339, 2.475, 16.23], [3.444, 8.34, 16.359], [6.296, 7.724, 20.196], [1.091, 3.881, 12.309], [7.432, 9.459, 16.589], [3.699, 6.357, 14.935], [9.047, 2.434, 18.206], [6.096, 6.941, 14.006], [0.774, 2.754, 13.613], [4.47, 4.724, 14.93], [3.361, 6.257, 18.392]]}, "structure_after_r2SCAN": {"cell_angstrom": [10.5, 10.5, 29.0], "elements": "O O O Si O Si Si Si O O O O O O Si O Si Si O O O O O O Si O Si O O Si Si Si O Si O O O Si Si O O O O O O O O Si O O O Si O Si O O O O O O Si O Si O Si O Si O Si O Si O O O O O O O Hf O O O O O O Hf Hf Hf O Hf O Hf O O Hf O O O O O O O O O O Hf O O Hf O O O O Hf O Hf Hf O O O O Hf O Hf O O Hf O O O Hf Hf O O Hf Hf Hf Hf O Hf Hf O O Hf O O O W O Ga O O O Ga Ga O W O O O Ga O O O Ga Ga O", "tags": "10100011111111100111100011000101010111110011101110101110000000100111000011211211212212221111122212121121122211221111222221211221111121222221222111111111111111111111111", "positions_angstrom": [[5.831, 10.166, 12.319], [4.009, 0.845, 5.656], [1.371, 10.449, 11.718], [4.506, 9.771, 5.771], [3.148, 3.468, 6.123], [2.521, 4.906, 6.72], [3.233, 4.664, 9.627], [9.172, 2.966, 9.16], [4.755, 1.828, 15.473], [9.698, 5.205, 10.932], [10.307, 3.342, 15.061], [9.854, 9.299, 12.715], [1.754, 5.09, 10.15], [7.918, 7.937, 12.252], [3.886, 2.114, 14.108], [4.399, 2.02, 8.016], [7.486, 9.611, 5.962], [4.101, 1.731, 9.594], [3.745, 0.907, 13.06], [3.057, 0.48, 9.76], [7.974, 10.444, 11.071], [7.993, 0.663, 5.821], [10.472, 0.589, 6.205], [8.596, 8.468, 5.548], [6.366, 0.181, 10.883], [7.195, 5.706, 9.8], [9.773, 7.464, 6.104], [3.448, 8.718, 5.06], [9.188, 4.302, 8.233], [2.318, 9.777, 10.599], [3.411, 1.947, 6.718], [6.804, 6.824, 12.519], [0.634, 7.739, 5.214], [0.558, 10.281, 13.137], [2.069, 1.305, 7.376], [3.551, 9.163, 11.442], [5.695, 7.178, 11.406], [8.798, 9.076, 11.534], [0.543, 4.259, 10.857], [8.054, 3.298, 10.323], [2.666, 6.396, 6.012], [0.243, 10.16, 8.601], [9.449, 8.46, 10.167], [3.366, 3.101, 10.049], [10.366, 1.202, 13.434], [9.349, 5.873, 6.031], [5.876, 9.714, 9.716], [4.28, 9.924, 12.653], [1.583, 8.529, 9.792], [8.902, 1.745, 8.099], [5.507, 1.527, 10.453], [9.834, 4.478, 6.744], [4.538, 5.39, 10.198], [8.102, 4.867, 10.854], [0.107, 2.948, 9.941], [1.863, 9.152, 6.9], [10.144, 7.732, 7.68], [6.03, 9.548, 5.189], [9.42, 3.087, 5.939], [0.948, 4.583, 6.893], [9.185, 1.55, 6.499], [3.348, 5.159, 8.077], [5.743, 6.428, 9.97], [7.209, 9.273, 7.525], [2.166, 7.961, 5.785], [4.372, 3.532, 13.529], [0.092, 8.608, 9.04], [7.442, 5.317, 12.297], [1.078, 0.036, 7.261], [4.611, 9.432, 7.368], [5.838, 8.989, 8.323], [5.655, 7.423, 8.711], [0.49, 4.461, 20.281], [5.861, 7.121, 16.563], [1.774, 4.158, 23.903], [6.214, 4.444, 15.656], [0.736, 9.404, 17.927], [4.213, 0.648, 23.953], [9.819, 0.328, 18.58], [6.153, 9.357, 15.328], [1.809, 2.411, 21.946], [6.191, 5.306, 18.2], [1.773, 0.658, 23.9], [7.026, 7.652, 23.904], [0.568, 0.403, 20.181], [5.651, 4.152, 22.43], [0.402, 4.154, 22.428], [8.319, 5.901, 23.528], [8.748, 4.23, 16.765], [7.211, 2.36, 19.77], [4.111, 8.894, 13.868], [1.932, 5.793, 19.883], [8.457, 7.707, 16.508], [4.216, 4.15, 23.954], [5.65, 0.65, 22.431], [9.464, 0.653, 23.956], [8.681, 6.16, 18.557], [1.811, 9.402, 21.946], [6.153, 2.472, 17.988], [9.466, 4.152, 23.953], [2.338, 2.364, 14.674], [0.772, 5.932, 18.063], [9.782, 2.405, 22.138], [1.419, 9.772, 14.4], [8.844, 8.963, 18.917], [8.317, 9.4, 23.529], [9.787, 9.406, 22.14], [4.534, 2.4, 22.14], [7.075, 9.482, 19.822], [6.173, 9.754, 17.997], [7.061, 5.903, 21.944], [9.785, 5.903, 22.134], [3.361, 9.683, 19.41], [4.411, 4.167, 18.645], [0.906, 7.696, 20.134], [2.272, 2.31, 16.781], [8.316, 2.402, 23.53], [4.536, 9.399, 22.138], [7.062, 9.397, 21.947], [7.025, 4.154, 23.9], [1.775, 7.651, 23.897], [7.408, 5.829, 16.715], [1.812, 5.899, 21.941], [10.113, 7.664, 17.813], [8.355, 4.027, 19.976], [4.536, 5.9, 22.137], [0.4, 0.656, 22.43], [5.739, 0.68, 20.17], [3.233, 4.345, 20.121], [5.834, 4.067, 20.279], [2.545, 6.371, 16.646], [4.398, 0.366, 18.374], [9.467, 7.651, 23.95], [8.295, 0.681, 19.955], [0.403, 7.652, 22.425], [5.654, 7.65, 22.43], [3.067, 5.9, 23.526], [3.066, 2.402, 23.529], [4.216, 7.65, 23.954], [9.912, 4.314, 18.623], [3.067, 9.399, 23.528], [7.059, 2.401, 21.948], [7.023, 0.651, 23.9], [7.151, 5.724, 19.898], [3.395, 4.257, 16.543], [7.838, 2.095, 15.347], [2.899, 0.316, 16.876], [4.984, 7.952, 15.205], [0.372, 1.234, 16.573], [6.268, 2.63, 16.143], [0.91, 3.39, 17.665], [3.596, 2.265, 18.361], [8.676, 0.212, 16.818], [1.677, 9.426, 19.991], [1.791, 9.44, 16.165], [0.988, 7.616, 16.236], [9.381, 2.365, 16.252], [3.486, 8.266, 16.369], [6.344, 7.609, 20.218], [1.048, 3.863, 12.323], [7.48, 9.368, 16.606], [3.739, 6.286, 14.94], [9.107, 2.329, 18.226], [6.131, 6.898, 13.995], [0.786, 2.702, 13.614], [4.52, 4.657, 14.932], [3.404, 6.167, 18.395]]}, "run_times": ["melt and quench of 2 cells with the learned potential PET-MAD, 64 runs (167 atoms): 2,090 to 6,713 s each on 4 vCPUs (AMD EPYC, Intel Xeon).", "r²SCAN relaxation, 127 runs (167 atoms): 114 to 1,337 s each on 16 vCPUs (AMD EPYC, Intel Xeon).", "HSE06 single point, 4 runs (167 atoms): 432 to 1,443 s each on 16 vCPUs (AMD EPYC, Intel Xeon)."]}